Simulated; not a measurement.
{"series": "Loss of iBu from B(iBu)Z2 as a radical, in the gas", "what_changes": "the ligand Z, which stays", "about": "These values are gathered from the members' own records, and the series may have further members that aren't given here. A pair of members is compared in the methods that have both. The methods disagree on it if two put it in opposite orders, each by more than any stated margin, and it's otherwise too close to tell if one is within that margin. Signs are counted likewise. A percentage is null where the mean size is within the margin. Agreement between methods doesn't show that they're right.", "quantities": [{"quantity": "the reaction's enthalpy at 298 K, in kJ/mol", "methods_and_checks": ["Single points, in Gaussian bases, on PBE0-D3(BJ) structures, with shared vibrational and spin–orbit terms. CCSD(T) is in a triple-zeta basis, with MP2's correction to quadruple zeta. A member may never have been made. The check that follows covers only the members that are marked as within it. On 36 measured main-group bond enthalpies (nearly all to H, halogens or alkyls, and none of them to Ga or In), ωB97M-V is off by a mean of 10 kJ/mol (3.1%), and passes the marks that were set beforehand."], "members": [{"member": "BH2(iBu) (Z = H)", "ωB97M-V": 439.5, "PBE0-D3(BJ)": 422.4, "r²SCAN-D4": 402.6, "ωB97M(2)": 436.3, "CCSD(T)": 426.9}, {"member": "BMe2(iBu) (Z = Me)", "ωB97M-V": 427.7, "PBE0-D3(BJ)": 405.8, "r²SCAN-D4": 385.3, "ωB97M(2)": 426.9, "CCSD(T)": 420.1}, {"member": "B(iBu)3 (Z = iBu, isobutyl)", "ωB97M-V": 424.7, "PBE0-D3(BJ)": 399.2, "r²SCAN-D4": 378.7, "ωB97M(2)": 421.4, "CCSD(T)": 415.6}, {"member": "B(iBu)Cl2 (Z = Cl)", "ωB97M-V": 441.7, "PBE0-D3(BJ)": 419.2, "r²SCAN-D4": 395.9, "ωB97M(2)": 440.1, "CCSD(T)": 430.7}], "agreement": {"margin": 4.0, "all methods": {"on_each_member's_sign": {"agree": 4, "disagree": 0}, "on_each_pair's_order": {"agree": 4, "disagree": 0, "too_close_to_tell": 2}}, "PBE0-D3(BJ) against ωB97M-V": {"on_each_member's_sign": {"agree": 4, "disagree": 0}, "on_each_pair's_order": {"agree": 4, "disagree": 0, "too_close_to_tell": 2}, "mean_difference": -21.8, "mean_absolute_difference_as_percent_of_the_mean_size": 5.0, "mean_absolute_difference_in_changes_between_members_as_percent_of_their_mean_size": 41.1}, "r²SCAN-D4 against ωB97M-V": {"on_each_member's_sign": {"agree": 4, "disagree": 0}, "on_each_pair's_order": {"agree": 4, "disagree": 0, "too_close_to_tell": 2}, "mean_difference": -42.8, "mean_absolute_difference_as_percent_of_the_mean_size": 9.9, "mean_absolute_difference_in_changes_between_members_as_percent_of_their_mean_size": 48.9}, "ωB97M(2) against ωB97M-V": {"on_each_member's_sign": {"agree": 4, "disagree": 0}, "on_each_pair's_order": {"agree": 4, "disagree": 0, "too_close_to_tell": 2}, "mean_difference": -2.22, "mean_absolute_difference_as_percent_of_the_mean_size": 0.5, "mean_absolute_difference_in_changes_between_members_as_percent_of_their_mean_size": 14.5}, "CCSD(T) against ωB97M-V": {"on_each_member's_sign": {"agree": 4, "disagree": 0}, "on_each_pair's_order": {"agree": 4, "disagree": 0, "too_close_to_tell": 2}, "mean_difference": -10.1, "mean_absolute_difference_as_percent_of_the_mean_size": 2.3, "mean_absolute_difference_in_changes_between_members_as_percent_of_their_mean_size": 26.9}}}, {"quantity": "the length of the bond that breaks, in Å", "methods_and_checks": ["Relaxed in PBE0-D3(BJ), in the DFT code. On 33 measured gas-phase bond lengths, PBE0-D3(BJ) is off by a mean of 0.009 Å (0.5%), and passes the marks that were set beforehand."], "members": [{"member": "BH2(iBu) (Z = H)", "PBE0-D3(BJ)": 1.548}, {"member": "BMe2(iBu) (Z = Me)", "PBE0-D3(BJ)": 1.571}, {"member": "B(iBu)3 (Z = iBu, isobutyl)", "PBE0-D3(BJ)": 1.576}, {"member": "B(iBu)Cl2 (Z = Cl)", "PBE0-D3(BJ)": 1.555}]}]}